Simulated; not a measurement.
{"formula": "RhIrPdPt", "space_group": "R3m", "property": "electric field gradients and quadrupole couplings", "method": {"name": "r²SCAN", "program": "our DFT code", "known_error": "These runs use's own PAW data, which differ from the ground state's."}, "notes": ["The gradients are for atoms at rest. Vzz is the tensor's principal value of largest size. A coupling is the size of eQVzz/h, for the isotope's tabulated quadrupole moment Q (Stone, IAEA, INDC(NDS)-0833, 2021).", "Spin–orbit coupling is left out, which can move the gradients at and beside Ir and Pt. In our tests it moved some heavy elements' by next to nothing, and Bi's in Bi₂Se₃ by over half.", "We haven't compared a gradient at Pt with measurement, so the known error doesn't cover it."], "caution": "Some of these results are doubtful; see the notes after them.", "structure": {"cell": {"a": 2.734, "c": 26.951}, "sites": [["Rh", "3a", 0, 0, 0], ["Ir", "3a", 0, 0, 0.4117], ["Pd", "3a", 0, 0, 0.1627], ["Pt", "3a", 0, 0, 0.5829]], "relaxed_in": "r²SCAN", "starting_structure": "a calculated one from the Alexandria database"}, "values": {"sites": {"Rh": {"Vzz_1e21_V_per_m2": 1.75, "asymmetry": 0.0}, "Ir": {"Vzz_1e21_V_per_m2": 6.91, "asymmetry": 0.0, "Vzz_axis": "along c", "isotope": "191Ir", "quadrupole_coupling_size_MHz": 136, "highest_NQR_line_MHz": 68.2}, "Pd": {"Vzz_1e21_V_per_m2": 1.51, "asymmetry": 0.0, "isotope": "105Pd", "quadrupole_coupling_size_MHz": 24.0, "highest_NQR_line_MHz": 7.21}, "Pt": {"Vzz_1e21_V_per_m2": 1.29, "asymmetry": 0.0}}}, "ground_state": {"method": "r²SCAN", "program": "our DFT code", "energy_above_hull_meV_per_atom": 60, "magnetic_order": "none"}, "notes_on_the_results": {"notes": ["By Löwdin's projections in our DFT code, Ir's d orbitals hold 7.82 electrons, and dxy + dx²−y² − (dxz + dyz)/2 − dz² is +0.01, with z along the axis of Vzz. These counts move charge from anions to cations, so they compare only between sites with like neighbours, and to about 0.03 electron. A positive imbalance makes Vzz more positive, but uneven p orbitals, which aren't counted, often outweigh it.", "The gradient at Pd and Pt is what is left of large parts that cancel. In our repeats of gradients over 0.3 × 10²¹ V/m² that passed our other checks, our DFT code's and VASP's sizes differed by over a quarter at 3 of 36 sites of Pd.", "The gradient at Ir is less sure than the known error says.", "At Rh, Pd and Pt, a coarser mesh of k-points may change the gradient by up to a quarter, or by 0.04 × 10²¹ V/m² where it is small."]}, "run_times": {"this_property": ["Our DFT code, r²SCAN single point with electric field gradients (4 atoms, 21,296 k-points): 4.4 min on 4 vCPUs (Intel Xeon).", "Our DFT code, r²SCAN single point with electric field gradients on a coarser k-mesh as a check (4 atoms, 6,912 k-points): 1.8 min on 4 vCPUs (Intel Xeon).", "Our DFT code, r²SCAN single point (4 atoms, 3,456 k-points): 27 s on 4 vCPUs (AMD EPYC).", "Together these used 27 vCPU-minutes."]}}